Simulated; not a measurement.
{"stack_from_the_bottom_up": "Cu(111) | 4 atomic planes of Ru(0001) | Cu(111)", "subject": "The electrical resistance and the adhesion of a thin crystalline layer between two conductors, as at the floor of a via in a chip's wiring.", "series": ["Conductors on both sides of 4 atomic planes of Ru(0001) (what changes is the conductor, and with it the match of the lattices)", "Films of Ru(0001) between two crystals of Cu(111) (what changes is the film's thickness)", "Liners between two crystals of Cu(111) (what changes is the liner, which is one sheet, a film of about 1 nm, or a few such films)"], "method": {"structure": "Plane-wave PAW r²SCAN in our DFT code, at 0 K, with a smooth cutoff centred on 450 eV and no spin–orbit coupling. The slab has 178 atoms and 73 Å², with vacuum beyond it and a dipole correction. Its crystals share one plane lattice, at which each bulk was relaxed along the normal. Each lead's outer planes keep that bulk's spacing, and the upper ones move as one block. The rest was relaxed with 12 k-points in the plane and 0.2 eV of Gaussian smearing, without spin.", "search": "The learned potentials PET-MAD-XS and PET-MAD proposed forms, in 360 relaxations and short anneals. Those varied each crystal's translation and twin, and the number of each lead's atoms at its face (by whole formula units), which come from or go to its bulk. 2 of 2 independent searches ended within 0.01 J/m² of PET-MAD's lowest. r²SCAN relaxed 6 forms, and the lowest that kept both leads' crystals whole is given. The faces, their terminations and orientation, and the repeat were chosen, and not searched. The interfaces were kept sharp, so mixing and reaction weren't tried.", "resistance": "Landauer transmission at zero bias between two semi-infinite perfect crystals, from plane-wave PAW DFT in our DFT code, in r²SCAN, PBEsol and LAK (the meta-GGA of Lebeda, Aschebrock and Kümmel), all on one structure. The junction's potential comes from a slab of 308 atoms, with about 15 Å or more of each crystal, k-points that span 38 Å or more, a Gaussian smearing of 0.1 eV and no search for lower electronic states. Each crystal's potential comes from a bulk run of its own. The plane waves fade out smoothly around 450 eV in r²SCAN, 360 eV in PBEsol and 570 eV in LAK. The conductance per area, G, is averaged over the electrons' energies at 300 K, with the atoms at rest, and is summed over 74 inequivalent k-points in r²SCAN, on a fixed mesh of 12×12. With G₁ and G₂ the perfect crystals' ballistic conductances, the specific resistance is 1/G − (1/G₁ + 1/G₂)/2, a formula that takes the arriving electrons' directions to be randomised. 1 fΩ m² is 10⁻¹⁵ Ω m².", "adhesion": "The work of adhesion parts two materials. A bare lead is left with a perfect, pure face, for which any atoms come from or go to its bulk, and a film stays on its other side. The stack has the same layers from both ends, so only its upper side was parted. Each half keeps the stack's plane lattice, and was shaken and relaxed by r²SCAN, with no search for reconstructions. The energies are single points with 24 k-points and 0.15 eV of smearing, extrapolated to none, each with a search for lower electronic states, which tries other magnetic orders in r²SCAN only. PBEsol and RPBE use r²SCAN's structures, scaled evenly to their own mean volume of the two leads."}, "checks_and_errors": {"resistance": "This method missed its lab check. On sharp joins of 27 pairs of elemental metals, the main method differed from the resistances measured in cold, mostly sputtered multilayers by a factor of 1.8 on average, with 16 too high, and several off by over threefold. A magnet counted by a quarter of the sum of its two spins' resistances. Without the 4 pairs that mix most in those samples the mean factor was 1.6. Where two pairs' measurements differ by over 75%, it ordered them rightly 83% of the time. Through a layer of h-BN it was many orders of magnitude under the one measurement, whose transferred sheet may not have been in clean contact. We found no usable measurement for a conducting liner, a residue or a compound's join. As a second code, SIESTA with TBtrans repeated 88 of our smaller junctions in PBEsol, on the same structures and by the same formula. Of those, 53 had a liner or residue, and 81 were drawn at random. It gave no result on 2 more. It hadn't finished 2 more. Our DFT code's whole resistance differed from SIESTA's by a median 1.9%, and by at most 17%.", "adhesion": "Works of adhesion missed our lab check, on 12 similar pairs, nearly all with Cu. Clean cells at 0 K differed from the measurements, most of which were made hot, by 99% of their size on average (10 too high).", "our_tests_of_these_stacks": "In 12 stacks, longer leads with refined k-points moved the resistance by under 4%, but by 9% through graphene. In eight, denser k-points moved the work by under 1%. Relaxing 4 Å more of each lead moved the work by up to 3%, and the resistance by up to 4% in six joins and by 5, 9 and 21% through three crystalline films. In 11 such stacks drawn at random, a search of twice the effort from another seed found a form over 0.01 J/m² lower once, by 0.08 J/m². The match matters more: Mo(001) | TiN(001) | Mo(001) had about three times the resistance and twice the adhesion with Mo[100] along TiN[110], atom for atom, as with their cube axes aligned, at 8:9 cells.", "limits": "The film has no vacancies or grain boundaries, and its atoms are at rest, so it lacks a real film's own resistivity, and its resistance needn't rise with its thickness. A real liner is often amorphous, off its formula or oxidised. A small repeat has no widely spaced misfit dislocations, and fixes the crystals' orientation and strain."}, "layers_in_r²SCAN": {"lower Cu": {"crystal": "fcc", "surface_cells": 13, "principal_strains_in_the_plane_percent": [0.9, 0.9], "strain_along_the_normal_percent": -0.7}, "Ru": {"crystal": "hcp", "surface_cells": 12, "principal_strains_in_the_plane_percent": [-1.8, -1.8], "height_from_its_lowest_atom_to_its_highest_A": 6.39, "mean_and_largest_distance_of_an_atom_from_its_crystal's_site_A": [0.04, 0.08], "least_angle_between_its_closest_rows_and_those_of_the_crystal_below_deg": 16}, "upper Cu": {"crystal": "fcc", "surface_cells": 13, "principal_strains_in_the_plane_percent": [0.9, 0.9], "strain_along_the_normal_percent": -0.7, "least_angle_between_its_closest_rows_and_those_of_the_crystal_below_deg": 16, "orientation": "the lower lead's"}, "atoms_added_to_the_lower_and_the_upper_lead's_perfect_face": [0, 0]}, "resistance": {"by_method": {"r²SCAN": {"specific_resistance_fOhm_m2": 1.09, "conductance_per_fOhm_m2": 0.502, "perfect_crystal's_ballistic_conductance_per_fOhm_m2": 1.11, "percent_of_channels_reflected": 54.9, "change_in_the_resistance_on_every_other_k_point_percent": -1.9}, "PBEsol": {"specific_resistance_fOhm_m2": 1.11, "conductance_per_fOhm_m2": 0.497, "perfect_crystal's_ballistic_conductance_per_fOhm_m2": 1.11, "percent_of_channels_reflected": 55.3, "change_in_the_resistance_on_every_other_k_point_percent": -1.8}, "LAK": {"specific_resistance_fOhm_m2": 1.06, "conductance_per_fOhm_m2": 0.5107, "perfect_crystal's_ballistic_conductance_per_fOhm_m2": 1.11, "percent_of_channels_reflected": 54.1, "change_in_the_resistance_on_every_other_k_point_percent": -2.9}}, "range_across_methods_as_percent_of_their_mean": 4.7, "what_it_adds_to_a_via_of_10_by_10_nm_in_r²SCAN_ohm": 10.9}, "adhesion": {"Ru | upper Cu": {"work_of_adhesion_J_m2": {"r²SCAN": 3.29, "PBEsol": 3.53, "RPBE": 2.54}, "work_functions_of_the_parted_faces_in_r²SCAN_eV": {"lower half": 5.07, "upper half": 4.81}}}, "bonds_and_charges_in_r²SCAN": {"lower Cu | Ru": {"spacing_of_the_two_first_layers_A": 2.28, "their_ranges_of_heights_A": [0.16, 0.04], "pairs_of_the_two_materials": {"Cu-Ru": {"shortest_A": 2.46, "within_3.32_A": {"per_nm2": 55.9, "mean_A": 2.83}}}, "atoms_at_the_interface": {"lower Cu": {"Cu": {"atoms": 13, "mean_bader_charge_e": 0.01}}, "Ru": {"Ru": {"atoms": 12, "mean_bader_charge_e": -0.04}}}}, "Ru | upper Cu": {"spacing_of_the_two_first_layers_A": 2.28, "their_ranges_of_heights_A": [0.04, 0.17], "pairs_of_the_two_materials": {"Ru-Cu": {"shortest_A": 2.46, "within_3.32_A": {"per_nm2": 53.2, "mean_A": 2.81}}}, "atoms_at_the_interface": {"Ru": {"Ru": {"atoms": 12, "mean_bader_charge_e": -0.04}}, "upper Cu": {"Cu": {"atoms": 13, "mean_bader_charge_e": 0.01}}}}, "the leads' deeper relaxed planes": {"lower Cu": {"Cu": {"atoms": 26, "mean_bader_charge_e": 0.0}}, "upper Cu": {"Cu": {"atoms": 26, "mean_bader_charge_e": 0.0}}}, "net_bader_charge_e_per_nm2": {"lower Cu": 0.3, "Ru": -0.5, "upper Cu": 0.3}}, "structure": {"about": "The relaxed slab. Its first 26 atoms and its next 26 are perfect crystal, which the lower and the upper lead continue.", "cell_A": [[9.2, 0.0, 0.0], [-4.6, 7.9674, 0.0], [0.0, 0.0, 41.0]], "atoms_A": [["Cu", 4.954, 4.086, 8.551], ["Cu", 4.246, 6.537, 8.551], ["Cu", 8.138, 1.021, 8.551], ["Cu", -1.769, 3.473, 8.551], ["Cu", -2.477, 5.924, 8.551], ["Cu", 1.415, 0.409, 8.551], ["Cu", 0.708, 2.86, 8.551], ["Cu", 0.0, 5.312, 8.551], ["Cu", -0.708, 7.763, 8.551], ["Cu", 3.185, 2.247, 8.551], ["Cu", 2.477, 4.699, 8.551], ["Cu", 1.769, 7.15, 8.551], ["Cu", 5.662, 1.634, 8.551], ["Cu", 3.892, 5.107, 6.5], ["Cu", 3.185, 7.559, 6.5], ["Cu", 7.077, 2.043, 6.5], ["Cu", 6.369, 4.494, 6.5], ["Cu", -3.538, 6.946, 6.5], ["Cu", 0.354, 1.43, 6.5], ["Cu", -0.354, 3.882, 6.5], ["Cu", -1.062, 6.333, 6.5], ["Cu", 2.831, 0.817, 6.5], ["Cu", 2.123, 3.269, 6.5], ["Cu", 1.415, 5.72, 6.5], ["Cu", 5.308, 0.204, 6.5], ["Cu", 4.6, 2.656, 6.5], ["Cu", 3.318, 3.384, 31.766], ["Cu", 2.61, 5.836, 31.766], ["Cu", 6.502, 0.32, 31.766], ["Cu", 5.795, 2.772, 31.766], ["Cu", 5.087, 5.223, 31.766], ["Cu", 4.379, 7.675, 31.766], ["Cu", -0.928, 2.159, 31.766], ["Cu", -1.636, 4.61, 31.766], ["Cu", -2.344, 7.062, 31.766], ["Cu", 1.549, 1.546, 31.766], ["Cu", 0.841, 3.997, 31.766], ["Cu", 0.133, 6.449, 31.766], ["Cu", 4.026, 0.933, 31.766], ["Cu", 4.379, 2.363, 33.817], ["Cu", 3.672, 4.814, 33.817], ["Cu", 2.964, 7.266, 33.817], ["Cu", 6.856, 1.75, 33.817], ["Cu", 6.149, 4.202, 33.817], ["Cu", -3.759, 6.653, 33.817], ["Cu", 0.133, 1.137, 33.817], ["Cu", -0.574, 3.589, 33.817], ["Cu", -1.282, 6.04, 33.817], ["Cu", 2.61, 0.524, 33.817], ["Cu", 1.902, 2.976, 33.817], ["Cu", 1.195, 5.427, 33.817], ["Cu", 0.487, 7.879, 33.817], ["Cu", 7.972, 1.003, 14.614], ["Cu", -1.852, 3.454, 14.741], ["Cu", -2.448, 6.002, 14.735], ["Cu", 1.346, 0.544, 14.691], ["Cu", 0.614, 2.877, 14.723], ["Cu", 0.023, 5.237, 14.745], ["Cu", -0.72, 7.7, 14.727], ["Cu", 3.173, 2.243, 14.76], ["Cu", 2.607, 4.644, 14.704], ["Cu", 1.807, 6.982, 14.628], ["Cu", 5.559, 1.515, 14.713], ["Cu", 5.017, 4.114, 14.724], ["Cu", 4.329, 6.619, 14.599], ["Cu", 7.018, 2.058, 12.627], ["Cu", 6.366, 4.519, 12.658], ["Cu", -3.501, 6.973, 12.616], ["Cu", 0.316, 1.433, 12.631], ["Cu", -0.39, 3.864, 12.656], ["Cu", -1.041, 6.314, 12.659], ["Cu", 2.844, 0.814, 12.675], ["Cu", 2.102, 3.236, 12.676], ["Cu", 1.412, 5.653, 12.625], ["Cu", 5.305, 0.172, 12.644], ["Cu", 4.58, 2.664, 12.68], ["Cu", 3.903, 5.104, 12.632], ["Cu", 3.172, 7.543, 12.584], ["Cu", 5.996, 3.073, 10.596], ["Cu", 5.306, 5.516, 10.591], ["Cu", 0.001, -0.007, 10.58], ["Cu", -0.725, 2.444, 10.59], ["Cu", -1.42, 4.897, 10.597], ["Cu", -2.106, 7.35, 10.593], ["Cu", 1.767, 1.821, 10.604], ["Cu", 1.049, 4.262, 10.594], ["Cu", 0.357, 6.727, 10.593], ["Cu", 4.247, 1.224, 10.606], ["Cu", 3.524, 3.665, 10.604], ["Cu", 2.823, 6.11, 10.58], ["Cu", 6.713, 0.612, 10.582], ["Ru", 1.641, 7.672, 16.991], ["Ru", 3.92, 6.262, 17.002], ["Ru", 6.24, 4.926, 16.982], ["Ru", -0.618, 3.645, 16.981], ["Ru", 1.676, 2.295, 16.967], ["Ru", 3.957, 0.999, 16.964], ["Ru", -0.67, 6.306, 16.979], ["Ru", 1.619, 4.992, 16.981], ["Ru", 3.925, 3.624, 16.969], ["Ru", 6.283, 2.324, 16.978], ["Ru", 8.607, 0.977, 16.996], ["Ru", -2.945, 7.577, 16.983], ["Ru", 0.118, 7.62, 19.076], ["Ru", 2.411, 6.299, 19.074], ["Ru", 4.716, 4.961, 19.08], ["Ru", 7.026, 3.641, 19.107], ["Ru", 0.126, 2.312, 19.092], ["Ru", 2.421, 0.971, 19.071], ["Ru", -2.18, 6.279, 19.103], ["Ru", 0.113, 4.968, 19.112], ["Ru", 2.411, 3.642, 19.081], ["Ru", 4.724, 2.312, 19.07], ["Ru", 7.033, 0.989, 19.072], ["Ru", 4.724, 7.609, 19.069], ["Ru", 1.653, 7.634, 21.225], ["Ru", 3.949, 6.291, 21.253], ["Ru", 6.244, 4.955, 21.25], ["Ru", -0.645, 3.634, 21.245], ["Ru", 1.663, 2.301, 21.222], ["Ru", 3.956, 0.981, 21.201], ["Ru", -0.645, 6.3, 21.238], ["Ru", 1.651, 4.972, 21.244], ["Ru", 3.945, 3.628, 21.218], ["Ru", 6.249, 2.305, 21.223], ["Ru", 8.564, 0.977, 21.244], ["Ru", -2.937, 7.613, 21.231], ["Ru", 0.14, 7.64, 23.339], ["Ru", 2.408, 6.332, 23.322], ["Ru", 4.675, 4.943, 23.323], ["Ru", 7.017, 3.621, 23.346], ["Ru", 0.148, 2.314, 23.343], ["Ru", 2.444, 0.948, 23.339], ["Ru", -2.167, 6.241, 23.341], ["Ru", 0.108, 4.971, 23.35], ["Ru", 2.379, 3.642, 23.341], ["Ru", 4.695, 2.311, 23.337], ["Ru", 7.052, 1.022, 23.333], ["Ru", 4.756, 7.609, 23.314], ["Cu", 0.148, 6.403, 25.59], ["Cu", 4.027, 0.954, 25.557], ["Cu", 3.465, 3.377, 25.6], ["Cu", 2.693, 5.708, 25.693], ["Cu", 6.431, 0.199, 25.613], ["Cu", 5.852, 2.797, 25.586], ["Cu", 5.223, 5.332, 25.697], ["Cu", 4.267, 7.704, 25.726], ["Cu", -1.014, 2.159, 25.586], ["Cu", -1.578, 4.691, 25.576], ["Cu", -2.382, 7.228, 25.625], ["Cu", 1.476, 1.607, 25.596], ["Cu", 0.882, 3.957, 25.573], ["Cu", 1.183, 5.418, 27.666], ["Cu", 0.458, 7.869, 27.664], ["Cu", 4.417, 2.356, 27.663], ["Cu", 3.726, 4.802, 27.71], ["Cu", 2.935, 7.244, 27.72], ["Cu", 6.859, 1.721, 27.654], ["Cu", 6.191, 4.191, 27.673], ["Cu", -3.75, 6.698, 27.721], ["Cu", 0.134, 1.174, 27.685], ["Cu", -0.563, 3.594, 27.632], ["Cu", -1.3, 6.063, 27.649], ["Cu", 2.613, 0.577, 27.671], ["Cu", 1.938, 3.005, 27.648], ["Cu", 2.262, 4.42, 29.722], ["Cu", 1.534, 6.86, 29.731], ["Cu", 5.448, 1.338, 29.719], ["Cu", 4.753, 3.789, 29.731], ["Cu", 4.031, 6.251, 29.741], ["Cu", 7.925, 0.734, 29.727], ["Cu", 7.225, 3.174, 29.714], ["Cu", -2.694, 5.633, 29.726], ["Cu", 1.202, 0.14, 29.735], ["Cu", 0.501, 2.589, 29.715], ["Cu", -0.228, 5.026, 29.711], ["Cu", -0.937, 7.48, 29.719], ["Cu", 2.976, 1.974, 29.72]]}, "run_times": ["r²SCAN relaxation of a bulk crystal, in our DFT code, 2 runs (1 to 2 atoms): 5 to 7 s each on 8 vCPUs (AMD EPYC).", "r²SCAN relaxation of the bulk crystals on their common plane lattice, in our DFT code (1 atoms): 26 s on 8 vCPUs (AMD EPYC).", "search for the stack's forms with the learned potentials PET-MAD-XS and PET-MAD, 2 runs (178 atoms): 561 to 648 s each on 16 vCPUs (AMD EPYC, Intel Xeon).", "r²SCAN relaxation of the stack, in our DFT code, 6 runs (176 to 178 atoms): 31 to 47 s each on one H200.", "r²SCAN single point of a strained bulk crystal, in our DFT code (1 atoms): 22 s on 8 vCPUs (AMD EPYC).", "r²SCAN single point, in our DFT code, 3 runs (65 to 178 atoms): 34 to 105 s each on one H200.", "r²SCAN relaxation of one of the parted halves, in our DFT code, 2 runs (65 to 113 atoms): 10 to 18 s each on one H200.", "PBEsol relaxation of a bulk crystal, in our DFT code (1 atoms): 5 s on 8 vCPUs (AMD EPYC).", "PBEsol single point, in our DFT code, 3 runs (65 to 178 atoms): 20 to 52 s each on one H200.", "RPBE relaxation of a bulk crystal, in our DFT code (1 atoms): 5 s on 8 vCPUs (AMD EPYC).", "RPBE single point, in our DFT code, 3 runs (65 to 178 atoms): 24 to 53 s each on one H200.", "r²SCAN transmission in our DFT code (308 atoms): 157 s on one H200.", "PBEsol transmission in our DFT code (308 atoms): 121 s on one H200.", "LAK transmission in our DFT code (308 atoms): 197 s on one H200."]}